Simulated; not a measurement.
{"formula": "LiBr", "space_group": "P6_3mc", "property": "band gap", "method": {"name": "HSE06, without phonons or spin–orbit coupling, but for the values that name the coupling", "program": "dft"}, "notes": ["The change that spin–orbit coupling makes to the gap is from HSE06 made self-consistent with it."], "structure": {"cell": {"a": 4.157, "c": 6.688}, "sites": [["Li", "2b", "1/3", "2/3", 0], ["Br", "2b", "1/3", "2/3", 0.3794]], "relaxed_in": "r²SCAN", "starting_structure": "a calculated one from the Materials Cloud three-dimensional crystals database, as copied in the data set Massive Atomic Diversity"}, "values": {"band_gap_eV": 6.15, "gap_type": "direct", "valence_top_at": "Γ", "conduction_bottom_at": "Γ", "least_direct_gap_eV": 6.15, "band_gap_with_spin_orbit_eV": 5.99, "least_direct_gap_with_spin_orbit_eV": 5.99}, "measured": ["Measured on LiBr (rock salt, Fm-3m): band gap 7.6 eV (mostly low-temperature values).", "Measured on LiBr (NaCl structure, Fm-3m): band gap 7.6 eV.", "Measured on LiBr (Fm-3m): band gap 7.6 eV.", "Measured on LiBr (Fm-3m): optical gap 7.2 eV (lowest absorption peak)."], "ground_state": {"method": "r²SCAN", "program": "dft", "energy_above_hull_meV_per_atom": 0, "band_gap_eV": 5.64, "magnetic_order": "none"}, "notes_on_the_results": {"on_the_method": {"known_error": "In our tests on 19 halides to which it gave over 6 eV, HSE06 was 2 eV narrower than the measured gap on average."}}, "run_times": {"this_property": ["HSE06 single point with band energies (4 atoms, 75 k-points, bands at 3 k-points): 7 s on 16 vCPUs (AMD EPYC).", "r²SCAN+SOC single point with band energies (4 atoms, 75 k-points, with a search for the band edges over many further k-points): 11 s on 4 vCPUs (Intel Xeon).", "HSE06+SOC single point (4 atoms, 75 k-points): 19 s on 16 vCPUs (AMD EPYC).", "Together these used 7.7 vCPU-minutes."]}}